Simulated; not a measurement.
{"formula": "TaW", "space_group": "Pm-3m", "property": "dilute substitutional solute", "of": {"solute": "Al"}, "method": {"name": "r²SCAN supercell, relaxed in a fixed cell and corrected for its strain", "program": "dft", "known_error": "In pure non-magnetic metals, plain r²SCAN missed 22 measured heats of solution by 0.13 eV on average and up to 0.5, 32 changes of volume by 0.6 Å³ and up to 3.8, with transition metals' the worst, and 18 bindings with a vacancy by 0.07 eV and up to 0.2, and all three heats at saturation were 0.3 to 0.7 eV too high; no compound was checked."}, "notes": ["One atom of Al took the place of one of W or Ta in a supercell of 54 atoms that repeats every 9.7 Å, and the atoms were relaxed in the fixed cell. Each of two unlike sites was calculated.", "The values leave out spin–orbit coupling."], "values": {"replaces": "W", "heat_of_solution_from_its_element_eV": -0.5, "chemical_potential_of_the_replaced_atom_for_that_heat_from_its_element_eV": -0.18, "heat_of_solution_at_saturation_eV": 0.35, "change_of_volume_Å3_per_solute_atom": 0.3, "strongest_binding_with_a_neighbouring_vacancy_that_is_not_rare_at_that_chemical_potential_eV": 0.06, "that_vacancy_is_of": "W"}, "structure": {"cell": {"a": 3.227}, "sites": [["Ta", "1a", 0, 0, 0], ["W", "1b", 0.5, 0.5, 0.5]], "relaxed_in": "r²SCAN", "starting_structure": "a calculated one from the Open Quantum Materials Database"}, "ground_state": {"method": "r²SCAN", "program": "dft", "energy_above_hull_meV_per_atom": 9, "magnetic_order": "none"}, "notes_on_the_results": {"notes": ["Its heat of solution on W is −0.50 eV, counted from fcc Al (space group Fm-3m), so dissolving it gives off heat. That is for the growth of the host that favours the solute most, with a chemical potential, counted from the element at 0 K, of −0.18 eV for W, in equilibrium with solid Ta₂W from Alexandria and solid Ta₄W₅ (structure by analogy). The heat would be 0.71 eV on Ta, in the growth that favours each. At saturation the heat on W is 0.35 eV, with chemical potentials, counted from the elements at 0 K, of −0.85 eV for Al and −0.18 eV for W, in equilibrium with solid Ta₂W from Alexandria and solid Ta₂Al from the Materials Project. That heat depends on how stable solid Ta₂W really is, for which only a predicted structure was used. The higher the heat at saturation, the less dissolves.", "With the Al on W, relaxing moves the nearest atoms: 8 Ta by 0.02 Å outwards; 6 W by 0.03 Å inwards. The Al stays on the site, and as nearest neighbours has 8 Ta at 2.81 Å and 6 W at 3.20 Å. By the cell's stress and the host's bulk modulus, each atom of Al would swell the crystal by 0.3 Å³, or 2% of a mean atom's volume. This state has no moments, and no run started with one on the solute.", "On Ta the Al would change the volume by −1.8 Å³, and has 8 W at 2.79 Å and 6 Ta at 3.19 Å.", "Its binding energy with a vacancy of W at 3.23 Å is 0.06 eV, so they attract. There the Al, which is on W, moves 0.07 Å away from the empty site. With other neighbours it is 0.49 eV for Ta at 2.79 Å. Each is counted from the solute and the vacancy in cells of their own, with every cell corrected for its strain. A lone vacancy takes 3.03 eV on W and 5.02 eV on Ta, in the growth for which the heat of solution is given. A kind that takes over 0.3 eV more than the cheapest is rare, and its binding doesn't count.", "No site between the atoms was calculated. Each cell was relaxed again after the Al, or a lone vacancy's neighbour, had been pushed 0.3 Å off its place, so that no symmetry could hold it. That gained no more than 0.02 eV. A lower form may still have been missed. Zero-point motion and the entropy of vibrations are left out.", "The remaining notes are on the crystal's structure and ground state.", "The crystal lies 9 meV per atom above another structure of this formula, one from OQMD in space group Imma."]}, "run_times": {"this_property": ["Choice of a supercell: 4 s on 16 vCPUs (AMD EPYC).", "r²SCAN single point, 3 runs (2 atoms, 6,912 k-points): 8 to 10 s each on 4 vCPUs (Intel Xeon), summing to 28 s.", "r²SCAN single point, 12 runs: from 24 s (53 atoms, 3×3×3 k-mesh, spin-polarised) to 3.8 min (53 atoms, 256 k-points) on 16 vCPUs, summing to 15 min.", "r²SCAN relaxation in a fixed cell, 18 runs (3×3×3 k-mesh): from 10 s (54 atoms, 5 steps) to 2.9 min (53 atoms, 5 steps) on 16 vCPUs, summing to 18 min.", "Together these used 9.0 vCPU-hours.", "Its runs, timed or not, include those on the perfect crystal, but not any shared ones behind its elements' energies and its competing phases."]}}